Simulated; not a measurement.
{"formula": "Sc4AsP3", "space_group": "Cmmm", "property": "orbital make-up of the electronic states", "method": {"name": "r²SCAN, with Löwdin's projections of the states", "program": "our DFT code", "known_error": "In our tests on 61 crystals, our DFT code and VASP agreed within 0.05 eV on a centre and 1 point on a share nine times in ten, but another choice of orbitals often changes a share by 10 to 60% of itself, and typically moves a centre by 0.1 eV, or by 0.3 for an early metal's d and 0.7 for a metal's p."}, "notes": ["Our DFT code projects the states on free atoms' orbitals, made orthogonal by Löwdin's method, and our own script averages over energy, so counts and shares are approximate.", "A shell's centre is the mean energy of the middle 80% of its filled states, over all its element's atoms, and its marks are the means around their 10% and 90% points. Its count includes its share of the bonds, so a formally empty shell has one too.", "Energies are from the Fermi level, and states are counted down to −17 eV. A shell may have gaps between its marks, so its centre is a mean and needn't be a level. Weight in a distant band can pull a mark far out, and the centre too.", "Densities of states are of both spins, and are converged to about 5%, except beside narrow peaks and in dips. Those at the Fermi level are averaged over about 0.1 eV, so beside a steep edge they take in its tail.", "The rest of the states lies in shells that aren't named, such as most elements' outer s, or in no orbital, as between the atoms. Most metals' empty p shells aren't projected on, so their neighbours' counts and shares take in part of that weight.", "The d shell of Sc is wide enough to take in part of the neighbours' states, so its weight in the filled states and at the Fermi level can be too high."], "values": {"filled_shells": {"Sc 3d": {"electrons_per_atom": 1.8, "centre_eV": null, "lower_mark_eV": null, "upper_mark_eV": -1.2}, "As 4s": {"electrons_per_atom": 1.6, "centre_eV": -10.64, "lower_mark_eV": -11.3, "upper_mark_eV": -9.4}, "As 4p": {"electrons_per_atom": 4.0, "centre_eV": -2.5, "lower_mark_eV": -4.1, "upper_mark_eV": -1.2}, "P 3p": {"electrons_per_atom": 4.1, "centre_eV": -2.62, "lower_mark_eV": -4.1, "upper_mark_eV": -1.3}}, "states_at_the_fermi_level_per_eV_per_atom": 0.11, "mean_states_per_eV_per_atom_in_ranges_from_the_fermi_level": {"−1.5 to 0 eV": 0.3, "−0.3 to 0 eV": 0.096, "0 to 0.3 eV": 0.1, "0 to 1.5 eV": 0.25}, "shares_at_the_fermi_level_percent": {"Sc 3d": 58, "P 3p": 27, "As 4p": 11, "the rest": 4}, "states_at_the_fermi_level_per_eV_per_atom_of_its_element": {"Sc 3d": 0.12, "As 4s": 0.0, "As 4p": 0.09, "P 3p": 0.077}}, "structure": {"cell": {"a": 7.58, "b": 10.716, "c": 3.787}, "sites": [["Sc", "4g", 0.2451, 0, 0], ["Sc", "4j", 0, 0.2476, 0.5], ["As", "2c", 0.5, 0, 0.5], ["P", "2d", 0, 0, 0.5], ["P", "4e", 0.25, 0.25, 0]], "relaxed_in": "r²SCAN", "starting_structure": "a calculated one from the Alexandria database"}, "ground_state": {"method": "r²SCAN", "program": "our DFT code", "energy_above_hull_meV_per_atom": 4, "magnetic_order": "none"}, "notes_on_the_results": {"notes": ["Part of Sc 3d lies far down, among the s bands, which pull its lower mark down to −7.6 eV, and can pull its centre too, which comes out at −2.59 eV, so neither is given as a value.", "Within 1.5 eV of the Fermi level the density of states, per eV and atom and averaged over about 0.1 eV, is highest (0.77) at the lower end of that range. Within 1.5 eV of the Fermi level it is lowest (0.092) at −0.05 eV."]}, "run_times": {"this_property": ["Our DFT code, r²SCAN single point with density of states (8 atoms, 324 k-points, 2,057-point k-mesh for the density of states): 18 s on 16 vCPUs (AMD EPYC)."]}}